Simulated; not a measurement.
{"formula": "ScCuSi", "space_group": "P2_1/m", "property": "electric field gradients and quadrupole couplings", "method": {"name": "r²SCAN", "program": "dft", "known_error": "In our tests on 74 crystals, 83 quadrupole couplings of various elements lay typically 10% from the measured ones, and within 25% four times in five, though small ones can be far off."}, "notes": ["The gradients are for atoms at rest. Vzz is the tensor's principal value of largest size. A coupling is the size of eQVzz/h, for the isotope's tabulated quadrupole moment Q (Stone, IAEA, INDC(NDS)-0833, 2021). A site's number counts its element's sites in the structure's order."], "caution": "Some of these results are doubtful; see the notes after them.", "values": {"sites": {"Sc1": {"Vzz_1e21_V_per_m2": -1.24, "asymmetry": 0.31, "isotope": "45Sc", "quadrupole_coupling_size_MHz": 6.6, "highest_NQR_line_MHz": 1.4}, "Sc2": {"Vzz_1e21_V_per_m2": -1.61, "asymmetry": 1.0, "isotope": "45Sc", "quadrupole_coupling_size_MHz": 8.56, "highest_NQR_line_MHz": 1.64}, "Sc3": {"Vzz_1e21_V_per_m2": -1.29, "asymmetry": 0.91, "isotope": "45Sc", "quadrupole_coupling_size_MHz": 6.84, "highest_NQR_line_MHz": 1.34}, "Cu1": {"Vzz_1e21_V_per_m2": -0.63, "asymmetry": 0.63, "Vzz_axis": "at 53° to its shortest bond (to Si)", "isotope": "63Cu", "quadrupole_coupling_size_MHz": 3.38, "highest_NQR_line_MHz": 1.79}, "Cu2": {"Vzz_1e21_V_per_m2": -1.38, "asymmetry": 0.97, "Vzz_axis": "at 56° to its shortest bond (to Si)", "isotope": "63Cu", "quadrupole_coupling_size_MHz": 7.32, "highest_NQR_line_MHz": 4.19}, "Cu3": {"Vzz_1e21_V_per_m2": 0.88, "asymmetry": 0.11, "Vzz_axis": "at 74° to its shortest bond (to Si)", "isotope": "63Cu", "quadrupole_coupling_size_MHz": 4.7, "highest_NQR_line_MHz": 2.35}, "Si1": {"Vzz_1e21_V_per_m2": -2.33, "asymmetry": 1.0}, "Si2": {"Vzz_1e21_V_per_m2": -2.8, "asymmetry": 0.22}, "Si3": {"Vzz_1e21_V_per_m2": 2.55, "asymmetry": 0.13}}}, "structure": {"cell": {"a": 6.44, "b": 3.952, "c": 10.931, "beta": 90.05}, "sites": [["Sc", "2e", 0.0022, 0.25, 0.198], ["Sc", "2e", 0.5067, 0.25, 0.1286], ["Sc", "2e", 0.663, 0.25, 0.423], ["Cu", "2e", 0.0077, 0.25, 0.5896], ["Cu", "2e", 0.1577, 0.25, 0.9578], ["Cu", "2e", 0.6569, 0.25, 0.7058], ["Si", "2e", 0.2332, 0.25, 0.4068], ["Si", "2e", 0.2792, 0.25, 0.7479], ["Si", "2e", 0.7741, 0.25, 0.9258]], "relaxed_in": "r²SCAN", "starting_structure": "a calculated one from the Alexandria database"}, "ground_state": {"method": "r²SCAN", "program": "dft", "energy_above_hull_meV_per_atom": 0, "magnetic_order": "none"}, "notes_on_the_results": {"notes": ["By Löwdin's projections, Cu1's d orbitals hold 9.70 electrons, and dxy + dx²−y² − (dxz + dyz)/2 − dz² is +0.01, with z along the axis of Vzz; Cu2's d orbitals hold 9.67 electrons, and dxy + dx²−y² − (dxz + dyz)/2 − dz² is +0.03, with z along the axis of Vzz; Cu3's d orbitals hold 9.68 electrons, and dxy + dx²−y² − (dxz + dyz)/2 − dz² is −0.01, with z along the axis of Vzz. These counts move charge from anions to cations, so they compare only between sites with like neighbours, and to about 0.03 electron. A positive imbalance makes Vzz more positive, but uneven p orbitals, which aren't counted, often outweigh it.", "At Sc1, Sc2, Sc3, Si1, Si2 and Si3, a coarser mesh of k-points may change the gradient by up to a quarter, or by 0.04 × 10²¹ V/m² where it is small.", "Where the asymmetry is near 1, Vzz's sign and axis say little."]}, "run_times": {"this_property": ["r²SCAN single point with electric field gradients, 2 runs (18 atoms): 35 s (324 k-points) and 55 s (640 k-points) on 16 vCPUs (Intel Xeon).", "r²SCAN single point (18 atoms, 324 k-points): 14 s on 16 vCPUs (AMD EPYC).", "Together these used 28 vCPU-minutes."]}}